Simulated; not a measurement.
{"formula": "ZnAl2S4", "space_group": "Fd-3m", "property": "point defect", "of": {"defect": "S on Al's site"}, "method": {"name": "HSE06 supercell at one k-point, with the atoms held where r²SCAN left them after a search in PBEsol, and corrected for its size", "program": "VASP 6.6.1, with our DFT code for the band gap and the permittivities, and pydefect 0.10.1 for the correction", "known_error": "This sort of defect wasn't checked systematically, but donors' levels deeper than 0.1 eV were 0.3 eV from measured ones on average, and anion vacancies' 0.5 eV."}, "notes": ["Only the nearest neighbours are listed, so longer bonds may be left out.", "The remaining notes are on the crystal's structure and ground state.", "The gap in r²SCAN is typically 20 to 30% too narrow, by our tests."], "caution": "Some of these results are doubtful; see the notes after them.", "values": {"host_band_gap_eV": 3.43, "stable_charges": [1, 0, -1], "transition_levels": [{"charges": "+1/0", "above_valence_band_eV": 1.86, "below_conduction_band_eV": 1.57}, {"charges": "0/-1", "above_valence_band_eV": 2.15, "below_conduction_band_eV": 1.29}]}, "structure": {"origin_choice": 2, "cell": {"a": 10.017}, "sites": [["Zn", "8a", 0.125, 0.125, 0.125], ["Al", "16d", 0.5, 0.5, 0.5], ["S", "32e", 0.2593, 0.2593, 0.2593]], "relaxed_in": "r²SCAN", "starting_structure": "a measured one from the Crystallography Open Database"}, "ground_state": {"method": "r²SCAN", "program": "our DFT code", "energy_above_hull_meV_per_atom": 0, "magnetic_order": "none"}, "notes_on_the_results": {"notes": ["Charges from +3 to −1 were calculated, in a supercell of 56 atoms whose images lie 10.0 Å apart. There, at one mean-value k-point, away from Γ, VASP relaxed 16 defect structures with PBEsol, and then, with r²SCAN, the best at each charge that the defect held. A relaxation stops, often at its first step in the second functional, once it is predicted to gain under 4 meV more in the first or 8 meV in the second, and that gain is counted. One that runs out of steps may have up to 50 meV left. The size correction (after Kumagai and Oba) uses a static permittivity of 10.6.", "VASP then ran HSE06 on three of the defect's structures and on the perfect cell, with the atoms held. Those are the states that were stable in r²SCAN or might become so, and the hybrid hasn't tested any other charge. The valence-band top is the perfect cell's highest level, moved by r²SCAN's step from its k-point to the true top, and the gap of 3.4 eV is HSE06's by our DFT code.", "As the Fermi level rises through the gap, the defect's charge goes from +1 to 0, then −1. (+1/0) lies 1.86 eV above the valence-band top and 1.57 eV below the conduction-band bottom. (0/−1) lies 2.15 eV above the valence-band top and 1.29 eV below the conduction-band bottom.", "Counting from the valence-band top, the study from r²SCAN's energies, in the same gap, has (+1/0) at 1.91 eV; (0/−1) at 2.33 eV.", "At a charge of +1, it has 6 S at 2.42 Å, where Al had 6 S at 2.41 Å. At a charge of 0, with one unpaired electron and 92% of the atoms' spin on three S, it has 6 S at 2.38 to 2.72 Å, where Al had 6 S at 2.41 Å. At a charge of −1, it has 4 S at 2.33 to 2.45 Å, where Al had 6 S at 2.41 Å (of which 2 S are now 2.99 Å away).", "HSE06 often makes so wide a gap too narrow, by a few tenths of an eV or, in the widest, by over 2 eV, so levels may lie further from one edge or both than is given, and one just inside the true gap may be missed."]}, "run_times": {"this_property": ["Our DFT code, r²SCAN single point (14 atoms, 4×4×4 k-mesh): 5 s on 4 vCPUs (Intel Xeon).", "Our DFT code, HSE06 single point with band energies (14 atoms, 4×4×4 k-mesh, bands at 1 k-point): 45 s on 16 vCPUs (Intel Xeon).", "Our DFT code, r²SCAN single point with band energies (14 atoms, 4×4×4 k-mesh, bands at 4 k-points): 5 s on 4 vCPUs (Intel Xeon).", "Our DFT code, r²SCAN DFPT Γ-point phonons, permittivity and Born charges with their ground state (14 atoms, 4×4×4 k-mesh, further k-points of its own for the field's response): 23 s on 16 vCPUs (Intel Xeon).", "pydefect, finite-size charge corrections, 17 runs: 2 to 3 s each on 4 vCPUs, summing to 41 s.", "Its runs, timed or not, include those on the perfect crystal, and the semilocal search for the defect's structures."]}}